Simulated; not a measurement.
{"formula": "VPd5Au4", "space_group": "P4/mmm", "property": "orbital make-up of the electronic states", "method": {"name": "r²SCAN, with Löwdin's projections of the states", "program": "our DFT code", "known_error": "In our tests on 61 crystals, our DFT code and VASP agreed within 0.05 eV on a centre and 1 point on a share nine times in ten, but another choice of orbitals often changes a share by 10 to 60% of itself, and typically moves a centre by 0.1 eV, or by 0.3 for an early metal's d and 0.7 for a metal's p."}, "notes": ["Our DFT code projects the states on free atoms' orbitals, made orthogonal by Löwdin's method, and our own script averages over energy, so counts and shares are approximate.", "A shell's centre is the mean energy of the middle 80% of its filled states, over all its element's atoms, and its marks are the means around their 10% and 90% points. Its count includes its share of the bonds, so a formally empty shell has one too.", "Energies are from the Fermi level, and states are counted down to −12 eV, or −17 for V 3d. A shell may have gaps between its marks, so its centre is a mean and needn't be a level. Weight in a distant band can pull a mark far out, and the centre too.", "Densities of states are of both spins, and are converged to about 5%, except beside narrow peaks and in dips. Those at the Fermi level are averaged over about 0.1 eV, so beside a steep edge they take in its tail.", "The rest of the states lies in shells that aren't named, such as most elements' outer s, or in no orbital, as between the atoms. Most metals' empty p shells aren't projected on, so their neighbours' counts and shares take in part of that weight.", "These states are calculated without spin–orbit coupling, which would split Au 5d.", "The remaining notes are on the crystal's structure and ground state.", "r²SCAN can give a metal moments that are too large, or that the real one lacks, and can choose the wrong order."], "caution": "The crystal's structure or ground state is in some doubt; see the notes after the results.", "values": {"filled_shells": {"V 3d": {"electrons_per_atom": 3.7, "centre_eV": -1.77, "lower_mark_eV": -4.2, "upper_mark_eV": -0.2}, "Pd 4d": {"electrons_per_atom": 9.4, "centre_eV": -2.5, "lower_mark_eV": -4.9, "upper_mark_eV": -0.7}, "Au 5d": {"electrons_per_atom": 9.7, "centre_eV": -4.12, "lower_mark_eV": -5.8, "upper_mark_eV": -1.6}}, "states_at_the_fermi_level_per_eV_per_atom": 0.62, "mean_states_per_eV_per_atom_in_ranges_from_the_fermi_level": {"−1.5 to 0 eV": 1.36, "−0.3 to 0 eV": 0.7, "0 to 0.3 eV": 0.52, "0 to 1.5 eV": 0.43}, "shares_at_the_fermi_level_percent": {"Pd 4d": 45, "V 3d": 27, "Au 5d": 9, "the rest": 19}, "states_at_the_fermi_level_per_eV_per_atom_of_its_element": {"V 3d": 1.68, "Pd 4d": 0.56, "Au 5d": 0.13}}, "structure": {"cell": {"a": 2.819, "c": 19.908}, "sites": [["V", "1a", 0, 0, 0], ["Pd", "1d", 0.5, 0.5, 0.5], ["Pd", "2h", 0.5, 0.5, 0.0896], ["Pd", "2h", 0.5, 0.5, 0.2964], ["Au", "2g", 0, 0, 0.1951], ["Au", "2g", 0, 0, 0.3983]], "relaxed_in": "r²SCAN", "starting_structure": "a calculated one from the Alexandria database"}, "ground_state": {"method": "r²SCAN", "program": "our DFT code", "energy_above_hull_meV_per_atom": 30, "magnetic_order": "antiferromagnetic"}, "notes_on_the_results": {"notes": ["Within 1.5 eV of the Fermi level the density of states, per eV and atom and averaged over about 0.1 eV, is highest (1.76) at −1.10 eV. Within 1.5 eV of the Fermi level it is lowest (0.37) at +0.80 eV.", "The remaining notes are on the crystal's structure and ground state.", "In its magnetic order, a distortion strains the crystal by up to 0.3%, which is averaged out in the structure that is given."]}, "run_times": {"this_property": ["Our DFT code, r²SCAN single point with density of states (20 atoms, 637 k-points, 3,312-point k-mesh for the density of states, spin-polarised): 8.8 min on 16 vCPUs (AMD EPYC)."]}}